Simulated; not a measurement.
{"formula": "Cd4OS3", "space_group": "Pmn2_1", "property": "point defect", "of": {"defect": "Nd on Cd's site", "site": ["Cd", "4b", 0.2285, 0.6793, 0.0023]}, "method": {"name": "HSE06 supercell at one k-point, with the atoms held where r²SCAN left them after a search in PBEsol, and corrected for its size, with the 4f electrons of Nd held in the core, as many as Nd³⁺ has", "program": "VASP 6.6.1, with our DFT code for the band gap and the permittivities, and pydefect 0.10.1 for the correction", "known_error": "This sort of defect wasn't checked systematically, but donors' levels deeper than 0.1 eV were 0.3 eV from measured ones on average, and anion vacancies' 0.5 eV; any level at which the 4f shell of Nd gains or loses an electron is missing, and so is any charge that needs one."}, "notes": ["Charges from +1 to −1 were calculated, in a supercell of 48 atoms whose images lie 9.5 Å apart. There, at one mean-value k-point, away from Γ, VASP relaxed twelve defect structures with PBEsol, and then, with r²SCAN, the best at each charge that the defect held. A relaxation stops, often at its first step in the second functional, once it is predicted to gain under 4 meV more in the first or 8 meV in the second, and that gain is counted. One that runs out of steps may have up to 50 meV left. The size correction (after Kumagai and Oba) uses a static permittivity of 9.5 to 10.3 by axis. Of three sites it is on the one that is lowest at a charge of +1, by 0.06 and 0.16 eV in PBEsol. Its other charges were started only there, and on another site its levels may differ.", "Only the nearest neighbours are listed, so longer bonds may be left out.", "A shallow level's depth isn't the hybrid's own, since the model takes its mass and permittivity from the study in r²SCAN.", "The remaining notes are on the crystal's structure and ground state.", "The gap of an oxide of Zn, Cd, In or tetravalent Sn in r²SCAN is often half the real one."], "caution": "Some of these results are doubtful; see the notes after them.", "structure": {"cell": {"a": 8.03, "b": 6.96, "c": 6.507}, "sites": [["Cd", "2a", 0, 0.1262, 0], ["Cd", "2a", 0, 0.8214, 0.4485], ["Cd", "4b", 0.2285, 0.6793, 0.0023], ["O", "2a", 0, 0.8263, 0.1096], ["S", "2a", 0, 0.1543, 0.6091], ["S", "4b", 0.2465, 0.3294, 0.1117]], "relaxed_in": "r²SCAN", "starting_structure": "a calculated one from the Alexandria database"}, "values": {"host_band_gap_eV": 1.77, "stable_charges": [1, 0], "transition_levels": [{"charges": "+1/0", "above_valence_band_eV": 1.75, "below_conduction_band_eV": 0.02, "kind": "shallow donor"}]}, "ground_state": {"method": "r²SCAN", "program": "our DFT code", "energy_above_hull_meV_per_atom": 37, "magnetic_order": "none"}, "notes_on_the_results": {"notes": ["VASP then ran HSE06 on two of the defect's structures and on the perfect cell, with the atoms held. Those are the states that were stable in r²SCAN or might become so, and the hybrid hasn't tested any other charge. The valence-band top is the perfect cell's highest level, moved by r²SCAN's step from its k-point to the true top, and the gap of 1.8 eV is HSE06's by our DFT code.", "As the Fermi level rises through the gap, the defect's charge goes from +1 to 0. (+1/0) is shallow: no deeper state of its electron was found, and a hydrogen-like model with a calculated band mass of 0.15 free-electron masses binds it by roughly 0.022 eV. No negative state was found to be stable in the gap.", "Counting from the valence-band top, the study from r²SCAN's energies, in the same gap, has (+1/0) shallow, about 0.022 eV from the conduction-band bottom by a hydrogen-like model.", "At a charge of +1, it has 1 O at 2.20 Å and 3 S at 2.72 Å, where Cd had 1 O at 2.21 Å and 3 S at 2.55 Å.", "In HSE06 some of the charge is in a band at a charge of 0, so that state is left out.", "The 4f electrons of Nd are held in the core, so any band edge, level or trapping that they would bring is left out. At a charge of −1 the extra electrons spread widely from each of the search's usual starting structures that settled in PBEsol, whose conduction band lies too low. So four distorted starting structures were relaxed again at a k-point where that band lies 0.61 eV higher. None gave a settled structure with those electrons localised in the gap. A DX centre isn't ruled out.", "These further numbers aren't settled. A state at a charge of 0 isn't counted, since some of the charge is in a band. If it is counted, then by HSE06's own states, at +1 and 0, (+1/0) lies 1.00 eV inside the conduction band. The energy of so spread an electron depends on the cell. At its one k-point, the perfect crystal's lowest empty level lies 1.30 eV above the conduction-band bottom, and the electron gains up to 0.12 eV by exchange with itself."]}, "run_times": {"this_property": ["Our DFT code, r²SCAN single point (16 atoms, 36 k-points): 18 s on 4 vCPUs (AMD EPYC).", "Our DFT code, HSE06 single point (16 atoms, 54 k-points): 3.5 min on 16 vCPUs (AMD EPYC).", "Our DFT code, r²SCAN single point with band energies (16 atoms, 54 k-points, bands at 4 k-points): 21 s on 4 vCPUs (AMD EPYC).", "Our DFT code, r²SCAN DFPT Γ-point phonons, permittivity and Born charges with their ground state (16 atoms, 72 k-points, 336-point k-mesh for the density and further k-points of its own for the field's response): 6.7 min on 16 vCPUs (AMD EPYC).", "pydefect, finite-size charge corrections, 12 runs: 1 to 3 s each on 4 vCPUs (AMD EPYC), summing to 24 s.", "Its runs, timed or not, include those on the perfect crystal, and the semilocal search for the defect's structures."]}}